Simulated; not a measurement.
{"formula": "PrLuO3", "space_group": "Pnma", "property": "electronic permittivity and Born charges", "method": {"name": "HSE06 perturbation theory, with the ions held, on the structure from r²SCAN", "program": "our DFT code", "known_error": "In our tests of HSE06 on 19 crystals without moments, the electronic permittivity was typically 2% from the measured one, and at worst 35% too low, but no tested crystal had 4f in the core."}, "notes": ["The indices and the reflectance, at normal incidence, hold well below the gap and above the vibrations, and the polarisability is by Clausius and Mossotti's relation. A single permittivity is a mean over directions, and the single index and the reflectance follow from the mean electronic permittivity. The principal indices are listed lowest first, and the birefringence is their spread.", "Tensors have x along a and y in the plane of a and b, and a Born tensor is that of the atom at its site's listed position, with a row for each direction of the field. An element's sites are numbered in the structure's order.", "The structure's stability wasn't tested in HSE06.", "The remaining notes are on the crystal's structure and ground state.", "Pr is calculated as trivalent, with its 4f electrons held in the core, so their moment and levels are left out. Its PAW file is pslibrary's, regenerated with an added f projector that was set by agreement with VASP.", "Pr's filled 4f level can really lie above the anions' bands, and narrow the gap greatly.", "The gap in r²SCAN is usually too narrow, unless a real 4f level lies inside it."], "caution": "Some of these results are doubtful; see the notes after them.", "structure": {"cell": {"a": 6.007, "b": 8.342, "c": 5.759}, "sites": [["Pr", "4c", 0.0555, 0.25, 0.482], ["Lu", "4a", 0, 0, 0], ["O", "4c", 0.4463, 0.25, 0.6249], ["O", "8d", 0.1967, 0.5664, 0.6943]], "relaxed_in": "r²SCAN", "starting_structure": "a calculated one from the Materials Project"}, "values": {"electronic_permittivity": 4.06, "refractive_index": 2.02, "principal_refractive_indices": [1.98, 2.028, 2.04], "birefringence": 0.061, "reflectance_below_the_gap": 0.113, "electronic_polarisability_Å3_per_formula_unit": 8.7, "electronic_permittivity_tensor": [[4.11, 0, 0], [0, 3.92, 0], [0, 0, 4.16]], "born_charges_e": [{"site": "Pr", "mean": 3.95, "tensor": [[4.09, 0, 0.09], [0, 3.56, 0], [0.27, 0, 4.2]]}, {"site": "Lu", "mean": 3.75, "tensor": [[3.79, -0.13, 0.2], [-0.11, 3.7, 0.19], [0.09, 0.09, 3.77]]}, {"site": "O1", "mean": -2.59, "tensor": [[-2.21, 0, -0.43], [0, -2.82, 0], [-0.45, 0, -2.72]]}, {"site": "O2", "mean": -2.56, "tensor": [[-2.83, 0.22, 0.28], [0.26, -2.22, 0.06], [0.26, 0.02, -2.62]]}]}, "ground_state": {"method": "r²SCAN", "program": "our DFT code", "energy_above_hull_meV_per_atom": 0, "magnetic_order_without_4f_moments": "none"}, "notes_on_the_results": {"notes": ["The field's k-mesh was a little too coarse. So HSE06's response is corrected by two thirds of the change that r²SCAN shows from that mesh to a converged one, since HSE06's electronic permittivity changed by about that share in our tests. Uncorrected, the mean electronic permittivity is 4.01."]}, "run_times": {"this_property": ["Our DFT code, HSE06 single point (20 atoms, 8 k-points): 39 s on 16 vCPUs (AMD EPYC).", "Our DFT code, HSE06 DFPT permittivity and Born charges with their ground state (20 atoms, 8 k-points): 8.7 min on 16 vCPUs (AMD EPYC).", "Our DFT code, r²SCAN DFPT permittivity and Born charges with their ground state (20 atoms, 8 k-points): 2.7 min on 4 vCPUs (AMD EPYC).", "Our DFT code, r²SCAN DFPT permittivity and Born charges with their ground state (20 atoms, 36 k-points, 144-point k-mesh for the field's response in a reduced basis): 3.0 min on 16 vCPUs (AMD EPYC).", "Together these used 3.5 vCPU-hours."]}}